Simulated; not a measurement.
{"formula": "Ca2PdZn3Al4", "space_group": "P-4m2", "property": "optical response and colour of a metal", "method": {"name": "r²SCAN", "program": "dft", "known_error": "In our tests on 21 metals, its reflectance near 633 nm missed the measured one by 4 percentage points in the median, but by 19 to 28 in copper, TiN and AuAl₂, and in an earlier test by 38 in VN."}, "notes": ["The spectrum is that of independent particles, without local fields or spin–orbit coupling. The free electrons' damping isn't calculated, but taken as 0.1 eV. The transitions between bands are smeared by 0.1 eV, and their lifetimes, which would smooth peaks and dips, are left out.", "A reflectance is a flat surface's at normal incidence, and the colour is that of its mirror reflection in daylight. They and ε are means over polarisations. The film is free-standing and has that mean ε, and the sunlight is AM1.5G. The sphere is far smaller than the wavelength, and a value for a range is a mean over photon energy. The dip is the lowest clear local minimum from 390 to 750 nm, and its place is only rough.", "The lowest plasmon is taken as the first energy at which ε₁ rises through zero with an ε₂ under 2, or under 5 if that zero is sharp. The strongest peak of energy loss can lie far higher. Over 8 eV ε₁ often grazes zero, so the plasmon can be many eV wide, and another zero could have counted. Its energy hasn't been tested against measurement."], "values": {"unscreened_plasma_energy_of_free_electrons_eV": 5.82, "least_unscreened_plasma_energy_over_polarisations_eV": 5.28, "polarisation_of_plasmon_and_onset": "across c", "lowest_plasmon_eV": 13.15, "interband_onset_eV": null, "reflectance_percent": {"450 nm": 54, "550 nm": 55, "633 nm": 61, "650 nm": 61}, "permittivity_at_633_nm": {"ε1": -5.9, "ε2": 18}, "dip_in_reflectance": {"wavelength_nm": 420, "reflectance_percent": 49}, "interband_ε2": {"0.5 eV": 74, "0.75 eV": 37, "1 eV": 18, "1.25 eV": 15, "1.5 eV": 15, "2 eV": 17, "3 eV": 12, "5 eV": 5.2}, "plasmonic_quality_−ε1/ε2_at_633_nm": 0.34, "colour_CIELAB": {"L*": 80, "a*": 2, "b*": 2, "C*": 3}, "sunlight_absorbed_by_an_opaque_piece_percent": 33, "daylight_through_a_10_nm_film_percent": 28, "width_of_hyperbolic_range_eV": 0.0, "absorption_of_a_small_sphere_in_water_um2_per_um3": {"400 to 700 nm": 20, "700 to 1350 nm": 5.7}, "mean_interband_ε2_from_800_to_2500_nm": 26}, "structure": {"cell": {"a": 4.174, "c": 10.95}, "sites": [["Ca", "2g", 0, 0.5, 0.2477], ["Pd", "1a", 0, 0, 0], ["Zn", "1b", 0.5, 0.5, 0], ["Zn", "2g", 0, 0.5, 0.6409], ["Al", "1c", 0.5, 0.5, 0.5], ["Al", "1d", 0, 0, 0.5], ["Al", "2g", 0, 0.5, 0.8716]], "relaxed_in": "r²SCAN", "starting_structure": "a calculated one from the Alexandria database"}, "ground_state": {"method": "r²SCAN", "program": "dft", "energy_above_hull_meV_per_atom": 71, "magnetic_order": "none"}, "notes_on_the_results": {"notes": ["The free electrons' plasma energy is 5.82 eV (6.1 across c and 5.3 along c). The plasmon is given for light polarised across c, where the crystal conducts best. With the transitions between bands, the lowest plasmon lies at 13.15 eV, where that polarisation's ε₁ rises through zero and ε₂, with the free electrons' part, is 0.50.", "For light polarised across c, the ε₂ of the transitions between bands is already over 1 at 0.3 eV, the lowest energy that is looked at, so no onset is given. A clear window, in which it stays under 1 just above the plasmon, is looked for only where the plasmon lies under 5 eV.", "The absorption of a small sphere of it in water has no strong, clear peak between 0.5 and 5 eV, but rises to 103 μm² per μm³ by 5 eV. The sphere's plasmon needs ε₁ near −3.5 and a small ε₂.", "From 2.79 eV to 3.08 eV, ε₁ is negative for one polarisation and positive for another, and that is the widest of several such stretches. But to count as hyperbolic it has to be larger in size than ε₂ in both, and no such range is 0.05 eV wide. Within that stretch it comes nearest at 2.96 eV, where ε is −3.8 + 10i across c and 1.8 + 13i along c."]}, "run_times": {"this_property": ["r²SCAN single point with independent-particle optics (10 atoms, 324 k-points, 162-point k-mesh for the optics, 117 bands, k·p interpolation between the k-points): 78 s on 4 vCPUs (AMD EPYC)."]}}